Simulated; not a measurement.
{"formula": "Sr2CaAu2", "space_group": "P4/mbm", "property": "orbital make-up of the electronic states", "method": {"name": "r²SCAN, with Löwdin's projections of the states", "program": "our DFT code", "known_error": "In our tests on 61 crystals, our DFT code and VASP agreed within 0.05 eV on a centre and 1 point on a share nine times in ten, but another choice of orbitals often changes a share by 10 to 60% of itself, and typically moves a centre by 0.1 eV, or by 0.3 for an early metal's d and 0.7 for a metal's p."}, "notes": ["Our DFT code projects the states on free atoms' orbitals, made orthogonal by Löwdin's method, and our own script averages over energy, so counts and shares are approximate.", "A shell's centre is the mean energy of the middle 80% of its filled states, over all its element's atoms, and its marks are the means around their 10% and 90% points. Its count includes its share of the bonds, so a formally empty shell has one too.", "Energies are from the Fermi level, and states are counted down to −12 eV. A shell may have gaps between its marks, so its centre is a mean and needn't be a level. Weight in a distant band can pull a mark far out, and the centre too.", "Densities of states are of both spins, and are converged to about 5%, except beside narrow peaks and in dips. Those at the Fermi level are averaged over about 0.1 eV, so beside a steep edge they take in its tail.", "The rest of the states lies in shells that aren't named, such as most elements' outer s, or in no orbital, as between the atoms. Most metals' empty p shells aren't projected on, so their neighbours' counts and shares take in part of that weight.", "The empty d shells of Sr and Ca are projected on for the shares, and not for the counts.", "The d shells of Sr and Ca are wide enough to take in part of the neighbours' states, so their weight at the Fermi level can be too high.", "These states are calculated without spin–orbit coupling, which would split Au 5d."], "values": {"filled_shells": {"Au 5d": {"electrons_per_atom": 9.9, "centre_eV": -4.71, "lower_mark_eV": -5.1, "upper_mark_eV": -4.3}}, "states_at_the_fermi_level_per_eV_per_atom": 0.7, "mean_states_per_eV_per_atom_in_ranges_from_the_fermi_level": {"−1.5 to 0 eV": 0.44, "−0.3 to 0 eV": 0.53, "0 to 0.3 eV": 0.6, "0 to 1.5 eV": 0.98}, "shares_at_the_fermi_level_percent": {"Sr 4d": 39, "Ca 3d": 20, "Au 5d": 3, "the rest": 38}, "states_at_the_fermi_level_per_eV_per_atom_of_its_element": {"Sr 4d": 0.68, "Ca 3d": 0.7, "Au 5d": 0.046}}, "structure": {"cell": {"a": 8.223, "c": 4.525}, "sites": [["Sr", "4g", 0.1642, 0.6642, 0], ["Ca", "2b", 0, 0, 0.5], ["Au", "4h", 0.3675, 0.8675, 0.5]], "relaxed_in": "r²SCAN", "starting_structure": "a calculated one from the Alexandria database"}, "ground_state": {"method": "r²SCAN", "program": "our DFT code", "energy_above_hull_meV_per_atom": 16, "magnetic_order": "none"}, "notes_on_the_results": {"notes": ["Within 1.5 eV of the Fermi level the density of states, per eV and atom and averaged over about 0.1 eV, is highest (1.53) at +0.90 eV. It stays above half of that from +0.53 to +1.43 eV. Within 1.5 eV of the Fermi level it is lowest (0.16) at −0.85 eV."]}, "run_times": {"this_property": ["Our DFT code, r²SCAN single point with density of states, 2 runs (10 atoms, 200 k-points, 960-point k-mesh for the density of states): 21 to 26 s each on 16 vCPUs (AMD EPYC).", "Of these, the runs added for the analysis of the shells (methods run: r²SCAN) used 6.9 vCPU-minutes.", "Of these, the runs added for the analysis of the Fermi level (methods run: r²SCAN) used 5.6 vCPU-minutes.", "A calculation may also rest on runs that weren't added for it."]}}